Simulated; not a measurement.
{"formula": "Ag2Ga2Se3S", "space_group": "C2", "property": "band gap", "method": {"name": "HSE06, without phonons or spin–orbit coupling, but for the values that name the coupling", "program": "dft", "known_error": "In our tests on 80 compounds of Cu or Ag, HSE06 missed the measured gap by 0.35 eV on average, and was usually too narrow."}, "structure": {"cell": {"a": 12.29, "b": 6.012, "c": 5.885, "beta": 118.44}, "sites": [["Ag", "4c", 0.1138, 0, 0.827], ["Ga", "4c", 0.1246, 0.4961, 0.3762], ["Se", "2a", 0, 0.7206, 0], ["Se", "4c", 0.2428, 0.2357, 0.2697], ["S", "2b", 0, 0.3004, 0.5]], "relaxed_in": "r²SCAN", "starting_structure": "a calculated one from the Materials Project"}, "values": {"band_gap_eV": 1.65, "gap_type": "direct", "valence_top_at": "Γ", "conduction_bottom_at": "Γ", "least_direct_gap_eV": 1.65, "band_gap_with_spin_orbit_eV": 1.62}, "ground_state": {"method": "r²SCAN", "program": "dft", "energy_above_hull_meV_per_atom": 2, "band_gap_eV": 1.07, "magnetic_order": "none"}, "notes_on_the_results": {"notes": ["The gap with spin–orbit coupling is HSE06's, less the 0.03 eV that the coupling takes from the gap in r²SCAN on this structure."]}, "run_times": {"this_property": ["HSE06 single point with band energies (8 atoms, 75 k-points, bands at 1 k-point): 87 s on 16 vCPUs (AMD EPYC).", "r²SCAN+SOC single point with band energies (8 atoms, 60 k-points, with a search for the band edges): 85 s on 16 vCPUs (AMD EPYC).", "Together these used 46 vCPU-minutes.", "Of these, the runs added for a study of the band edges with spin–orbit coupling used 23 vCPU-minutes."]}}